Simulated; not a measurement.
{"formula": "YMg3Cu", "space_group": "I4mm", "property": "relaxed structure and formation energy", "method": {"name": "r²SCAN", "program": "dft", "known_error": "On alloys and other crystals with few anions or none in our tests, it missed measured formation enthalpies by 0.05 eV per atom and volumes by 1.5% on average. Its competing phases and elements may have used any of our builds. Put on one zero, their energies agreed within 0.13 meV per atom in nine of ten, but about one magnetic run in fifty ended in another state."}, "notes": ["A learned potential took the relaxation's first steps, and DFT finished it. No distortion of lower symmetry was looked for, except any that an order of spins or orbitals brings, so the crystal may be unstable against one.", "The hull is built from a list of measured and predicted phases of these elements, in the same method. Most of those were relaxed by a learned potential and then loosely by DFT, which in a few left the potential's cell as it was.", "In our tests the cohesive energies of 22 transition metals missed by 0.4 eV per atom on average, and a compound carries its elements' errors in proportion.", "The states at the Fermi level are averaged over about 0.1 eV.", "A label such as Mg1 counts that element's sites, in the structure's order.", "The formation energy is relative to hcp Y (ferromagnetic in r²SCAN, unlike the real metal; the moments lower that metal by about 40 meV per Y atom), hcp Mg and fcc Cu."], "structure": {"cell": {"a": 4.13, "c": 13.248}, "sites": [["Y", "2a", 0, 0, 0], ["Mg", "2a", 0, 0, 0.3752], ["Mg", "4b", 0, 0.5, 0.2065], ["Cu", "2a", 0, 0, 0.5709]], "relaxed_in": "r²SCAN", "before_relaxation": {"source": "a calculated one from the Alexandria database", "space_group": "I4mm", "cell": {"a": 4.139, "c": 13.345}, "sites": [["Y", "2a", 0, 0, 0], ["Mg", "2a", 0, 0, 0.3744], ["Mg", "4b", 0, 0.5, 0.206], ["Cu", "2a", 0, 0, 0.5703]]}}, "values": {"formation_energy_eV_per_atom": -0.046, "energy_above_hull_meV_per_atom": 101, "cohesive_energy_eV_per_atom": 2.68, "band_gap_eV": 0.0, "states_at_fermi_level_per_eV_per_atom": 0.61, "unenhanced_sommerfeld_coefficient_mJ_per_K2_per_mol_of_atoms": 1.45, "density_g_per_cm3": 3.31, "volume_Å3_per_atom": 22.6, "magnetic_order": "none", "dimensions_of_bonding": 3, "is_polar": true, "nearest_neighbours_Å": {"Mg–Cu": 2.59, "Y–Cu": 3.07}, "neighbours": {"Y": "4 Cu at 3.07 Å and 8 Mg (4 at 3.36 and 4 at 3.43 Å)", "Mg1": "1 Cu at 2.59 Å, 4 Mg at 3.04 Å and 4 Y at 3.36 Å", "Mg2": "2 Cu at 2.74 Å, 6 Mg (4 at 2.92 and 2 at 3.04 Å) and 2 Y at 3.43 Å", "Cu": "5 Mg (1 at 2.59 and 4 at 2.74 Å) and 4 Y at 3.07 Å"}, "lowest_mixture_of_other_formulas": [{"formula": "Y5Mg16Cu5", "space_group": "Cmcm", "share_of_atoms": 0.693, "formation_energy_eV_per_atom": -0.143, "structure_is_from": "the Materials Project"}, {"formula": "Y5Mg13Cu5", "space_group": "Cmcm", "share_of_atoms": 0.307, "formation_energy_eV_per_atom": -0.157, "structure_is_from": "the Materials Project"}], "energy_above_that_mixture_meV_per_atom": 101}, "notes_on_the_results": {"notes": ["Another structure of this formula, one from Alexandria in space group Cmmm, lies 79 meV per atom below the crystal. That structure has a formation energy of −0.125 eV per atom and 21.9 Å³ per atom, and is listed with 10 atoms in its primitive cell. On its own mesh of k-points, that structure's gap is zero in r²SCAN.", "No lower state came from starting with parallel or opposed spins."]}, "run_times": {"relaxation_and_ground_state": ["The learned potential PET-MAD, first guess at the structure, which DFT may not use (5 atoms): 7 s on 4 vCPUs (AMD EPYC).", "r²SCAN single point, 8 runs: from 12 s (5 atoms, 288 k-points, spin-polarised, light settings) to 58 s (10 atoms, 144 k-points, spin-polarised, light settings) on 4 vCPUs (Intel Xeon), summing to 3.0 min.", "r²SCAN single point (10 atoms, 144 k-points, spin-polarised, light settings): 12 s on 16 vCPUs (Intel Xeon).", "r²SCAN relaxation (5 atoms, 400 k-points, 4 steps): 13 s on 4 vCPUs (Intel Xeon).", "r²SCAN single point with band energies (5 atoms, 400 k-points, bands at 184 k-points): 21 s on 4 vCPUs (Intel Xeon).", "Together these used 18 vCPU-minutes."]}}